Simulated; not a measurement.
{"formula": "CsCaHgCl5", "space_group": "C2/c", "property": "orbital make-up of the electronic states", "method": {"name": "r²SCAN+rVV10, with Löwdin's projections of the states", "program": "our DFT code", "known_error": "In our tests on 61 crystals, our DFT code and VASP agreed within 0.05 eV on a centre and 1 point on a share nine times in ten, but another choice of orbitals often changes a share by 10 to 60% of itself, and typically moves a centre by 0.1 eV, or by 0.3 for an early metal's d and 0.7 for a metal's p."}, "notes": ["Our DFT code projects the states on free atoms' orbitals, made orthogonal by Löwdin's method, and our own script averages over energy, so counts and shares are approximate.", "A shell's centre is the mean energy of the middle 80% of its filled states, over all its element's atoms, and its marks are the means around their 10% and 90% points. Its count includes its share of the bonds, so a formally empty shell has one too.", "Energies are from the valence-band top, and states are counted down to −17 eV. A shell may have gaps between its marks, so its centre is a mean and needn't be a level. Weight in a distant band can pull a mark far out, and the centre too.", "The shares of the highest filled and the lowest empty state are means over any states that are degenerate with them. Those within 0.3 eV can differ, since a flatter band nearby can outweigh that state.", "The empty d shell of Ca is projected on for the shares, and not for the counts.", "The empty d shell of Cs isn't projected on, so the other atoms' shares take in part of that weight.", "The d shell of Ca is wide enough to take in part of the neighbours' states, so its weight in the filled states can be too high.", "These states are calculated without spin–orbit coupling, which would split Cs 5p and Hg 5d.", "The remaining notes are on the crystal's structure and ground state.", "The gap of a halide in r²SCAN+rVV10 is typically 25 to 35% too narrow, by our tests."], "caution": "Some of these results are doubtful; see the notes after them.", "values": {"filled_shells": {"Cs 5p": {"electrons_per_atom": 6.0, "centre_eV": -5.7, "lower_mark_eV": -5.8, "upper_mark_eV": -5.2}, "Hg 5d": {"electrons_per_atom": 10.0, "centre_eV": -4.96, "lower_mark_eV": -5.2, "upper_mark_eV": -2.9}, "Cl 3p": {"electrons_per_atom": 5.7, "centre_eV": -1.04, "lower_mark_eV": -2.8, "upper_mark_eV": -0.3}}, "shares_within_0.3_eV_of_the_valence_band_top_percent": {"Cl 3p": 92, "Hg 5d": 6, "Ca 3d": 1, "the rest": 1}, "shares_within_0.3_eV_of_the_conduction_band_bottom_percent": {"Cl 3p": 27, "Ca 3d": 4, "the rest": 69}, "shares_of_the_highest_filled_state_percent": {"Cl 3p": 90, "Hg 5d": 9, "the rest": 1}, "shares_of_the_lowest_empty_state_percent": {"Cl 3p": 22, "Ca 3d": 4, "the rest": 73}}, "structure": {"cell": {"a": 8.932, "b": 12.325, "c": 9.9, "beta": 109.9}, "sites": [["Cs", "4e", 0, 0.3464, 0.25], ["Ca", "4a", 0, 0, 0], ["Hg", "4e", 0, 0.6828, 0.25], ["Cl", "4e", 0, 0.0715, 0.25], ["Cl", "8f", 0.1081, 0.2058, 0.5922], ["Cl", "8f", 0.1883, 0.4287, 0.9521]], "relaxed_in": "r²SCAN+rVV10", "starting_structure": "a calculated one from the Alexandria database"}, "ground_state": {"method": "r²SCAN+rVV10", "program": "our DFT code", "energy_above_hull_meV_per_atom": 60, "magnetic_order": "none"}, "notes_on_the_results": {"notes": ["The highest energy at which Cs 5p holds most of the states is −5.62 eV, and the next band begins 0.40 eV above that.", "The rest of the states lies in shells that aren't named, such as most elements' outer s, or in no orbital, as between the atoms. At the conduction-band bottom it is so large that the named shells are a poor description. Most metals' empty p shells aren't projected on, so their neighbours' counts and shares take in part of that weight."]}, "run_times": {"this_property": ["Our DFT code, r²SCAN+rVV10 single point with density of states, 2 runs (16 atoms, 48 k-points, 384-point k-mesh for the density of states): 40 to 61 s each on 16 vCPUs (Intel Xeon).", "Of these, the runs added for the analysis of the shells (methods run: r²SCAN+rVV10) used 11 vCPU-minutes.", "Of these, the runs added for the analysis of the band edges (methods run: r²SCAN+rVV10) used 16 vCPU-minutes.", "A calculation may also rest on runs that weren't added for it."]}}